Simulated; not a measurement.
{"formula": "Zn(N3)2", "space_group": "C2", "property": "band gap under pressure", "method": {"name": "r²SCAN, from cells of slightly less and more volume with the shape and atoms relaxed, at 0 K", "program": "dft", "known_error": "In our tests of r²SCAN on nine mostly stiff crystals without moments, the gap's dE/d ln V was on average 1.0 eV from the measured one and its dE/dP 7 meV per GPa, though a soft crystal's error per GPa can be many times that."}, "notes": ["The remaining notes are on the crystal's structure and ground state.", "r²SCAN makes azides too stable beside N₂. So an azide can seem stable though the real one would release energy by giving off N₂.", "The gap in r²SCAN is typically 20 to 30% too narrow, by our tests."], "structure": {"cell": {"a": 10.97, "b": 5.635, "c": 7.185, "beta": 117.37}, "sites": [["Zn", "4c", 0.1412, 0, 0.931], ["N", "2a", 0, 0.4399, 0], ["N", "2a", 0, 0.641, 0], ["N", "2a", 0, 0.8579, 0], ["N", "2b", 0, 0.1806, 0.5], ["N", "4c", 0.0848, 0.1899, 0.6738], ["N", "4c", 0.1555, 0.6727, 0.4965], ["N", "4c", 0.1875, 0.6871, 0.6706], ["N", "4c", 0.2191, 0.7072, 0.856]], "relaxed_in": "r²SCAN", "starting_structure": "a calculated one from the Materials Cloud three-dimensional crystals database, as copied in the data set Massive Atomic Diversity"}, "values": {"gap_slope_with_pressure_meV_per_GPa": -125, "gap_slope_with_log_volume_eV": 2.53, "least_direct_gap_slope_with_log_volume_eV": 2.73, "hydrostatic_bulk_modulus_GPa": 20.3}, "ground_state": {"method": "r²SCAN", "program": "dft", "energy_above_hull_meV_per_atom": 415, "band_gap_eV": 3.97, "magnetic_order": "none"}, "notes_on_the_results": {"notes": ["With 2% less and more volume (steps of 0.02 in ln V), and the shape and atoms relaxed, the pressure changes by +0.43 and −0.38 GPa, which is a bulk modulus of 20.3 GPa. Each 1% of volume changes a by 0.25%, b by 0.37% and c by 0.51%, and the angles too.", "The r²SCAN gap changes by −52 meV when squeezed and by +50 meV when stretched, so dE/d ln V is 2.53 eV and dE/dP is −125.1 meV per GPa.", "The least direct gap changes by −55 meV when squeezed and by +54 meV when stretched, so its dE/d ln V is 2.73 eV and its dE/dP is −134.7 meV per GPa."]}, "run_times": {"this_property": ["r²SCAN relaxation in a fixed cell, 9 runs (14 atoms, 192 k-points): from 11 s (2 steps) to 29 s (6 steps) on 16 vCPUs (AMD EPYC), summing to 2.7 min.", "r²SCAN single point with band energies, 3 runs (14 atoms, 48 k-points): from 15 s (bands at 60 k-points) to 22 s (bands at 59 k-points) on 4 vCPUs (AMD EPYC), summing to 58 s.", "Together these used 47 vCPU-minutes."]}}